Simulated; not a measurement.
{"formula": "La7Ge3", "space_group": "P6_3mc", "property": "orbital make-up of the electronic states", "method": {"name": "r²SCAN, with Löwdin's projections of the states", "program": "our DFT code", "known_error": "In our tests on 61 crystals, our DFT code and VASP agreed within 0.05 eV on a centre and 1 point on a share nine times in ten, but another choice of orbitals often changes a share by 10 to 60% of itself, and typically moves a centre by 0.1 eV, or by 0.3 for an early metal's d and 0.7 for a metal's p."}, "notes": ["Our DFT code projects the states on free atoms' orbitals, made orthogonal by Löwdin's method, and our own script averages over energy, so counts and shares are approximate.", "A shell's centre is the mean energy of the middle 80% of its filled states, over all its element's atoms, and its marks are the means around their 10% and 90% points. Its count includes its share of the bonds, so a formally empty shell has one too.", "Energies are from the Fermi level, and states are counted down to −12 eV, or −17 for La 5d, Ge 4s and Ge 4p. A shell may have gaps between its marks, so its centre is a mean and needn't be a level. Weight in a distant band can pull a mark far out, and the centre too.", "Densities of states are of both spins, and are converged to about 5%, except beside narrow peaks and in dips. Those at the Fermi level are averaged over about 0.1 eV, so beside a steep edge they take in its tail.", "The rest of the states lies in shells that aren't named, such as most elements' outer s, or in no orbital, as between the atoms. Most metals' empty p shells aren't projected on, so their neighbours' counts and shares take in part of that weight.", "The d shell of La is wide enough to take in part of the neighbours' states, so its weight in the filled states and at the Fermi level can be too high.", "The f shell of La is empty in the free atom, so its count is mixed in from other states, and its weight in the filled states and at the Fermi level depends much on the projection.", "The remaining notes are on the crystal's structure and ground state.", "r²SCAN can give a metal moments that are too large, or that the real one lacks, and can choose the wrong order."], "structure": {"cell": {"a": 10.668, "c": 6.53}, "sites": [["La", "2b", "1/3", "2/3", 0], ["La", "6c", 0.1238, 0.8762, 0.1896], ["La", "6c", 0.465, 0.535, 0.4461], ["Ge", "6c", 0.1909, 0.8091, 0.7357]], "relaxed_in": "r²SCAN", "starting_structure": "a calculated one from the Alexandria database"}, "values": {"filled_shells": {"La 5d": {"electrons_per_atom": 2.1, "centre_eV": -1.44, "lower_mark_eV": -4.4, "upper_mark_eV": -0.4}, "La 4f": {"electrons_per_atom": 0.1, "centre_eV": -1.14, "lower_mark_eV": -3.0, "upper_mark_eV": -0.3}, "Ge 4s": {"electrons_per_atom": 1.4, "centre_eV": -7.91, "lower_mark_eV": -8.2, "upper_mark_eV": -7.4}, "Ge 4p": {"electrons_per_atom": 3.0, "centre_eV": -1.78, "lower_mark_eV": -2.7, "upper_mark_eV": -0.9}}, "states_at_the_fermi_level_per_eV_per_atom": 0.45, "mean_states_per_eV_per_atom_in_ranges_from_the_fermi_level": {"−1.5 to 0 eV": 0.89, "−0.3 to 0 eV": 0.51, "0 to 0.3 eV": 0.94, "0 to 1.5 eV": 1.35}, "shares_at_the_fermi_level_percent": {"La 5d": 79, "La 4f": 7, "Ge 4p": 6, "the rest": 8}, "states_at_the_fermi_level_per_eV_per_atom_of_its_element": {"La 5d": 0.5, "La 4f": 0.043, "Ge 4s": 0.007, "Ge 4p": 0.083}}, "ground_state": {"method": "r²SCAN", "program": "our DFT code", "energy_above_hull_meV_per_atom": 0, "magnetic_order": "antiferromagnetic"}, "notes_on_the_results": {"notes": ["Within 1.5 eV of the Fermi level the density of states, per eV and atom and averaged over about 0.1 eV, is highest (2.18) at the upper end of that range. Within 1.5 eV of the Fermi level it is lowest (0.36) at −0.10 eV."]}, "run_times": {"this_property": ["Our DFT code, r²SCAN single point with density of states (20 atoms, 96 k-points, 490-point k-mesh for the density of states, spin-polarised): 8.3 min on 16 vCPUs (AMD EPYC)."]}}